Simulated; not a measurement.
{"formula": "BaO", "space_group": "Fm-3m", "property": "the elastic constants, and the bulk, shear and Young's moduli, in a hybrid", "method": {"name": "small strains in a hybrid, starting from the crystal as relaxed in PBE0", "program": "dft", "run_in": "PBE0", "as_run": ["The DFT code strained the relaxed crystal in PBE0. Its stresses are corrected for a coarse k-mesh by runs of r²SCAN."], "in_general": "The crystal is strained slightly along each independent direction, in the hybrid that relaxed it and its own magnetic order. Each cell's atoms are relaxed on a coarse k-mesh, and r²SCAN's change of stress on a fine one corrects for that, except in a magnetic or correlated insulator, or where a strain nearly closes r²SCAN's gap. The moduli are Hill's means at 0 K. The DFT code relaxes the crystal and each strained cell's atoms, and gives the stresses. Our own scripts combine them and fit the constants."}, "notes": ["The DFT code strained the relaxed crystal in PBE0. Its stresses are corrected for a coarse k-mesh by runs of r²SCAN."], "structure": {"cell": {"a": 5.531}, "sites": [["Ba", "4a", 0, 0, 0], ["O", "4b", 0.5, 0.5, 0.5]], "relaxed_in": "PBE0", "starting_structure": "a measured one from the Crystallography Open Database"}, "values": {"bulk_modulus_in_GPa": 76, "shear_modulus_in_GPa": 38, "Young's_modulus_in_GPa": 97}, "notes_on_the_results": {"notes": ["Elastic constants in GPa (atoms relaxed under strains of about 1%): C₁₁ = 127, C₁₂ = 50.2, C₄₄ = 37.2.", "A polycrystal, by Hill's mean: bulk modulus 75.9 GPa, shear modulus 37.8 GPa, Young's modulus 97.2 GPa, Poisson's ratio 0.29.", "Held at the hybrid's lattice and not its own, and with its atoms relaxed, r²SCAN gives a bulk modulus of 78.3 GPa and a shear modulus of 37.7 GPa."]}, "run_times": {"this_calculation": ["r²SCAN relaxation in a fixed cell for the elastic constants, 3 runs (2 atoms, 432 k-points, 1 step): 3 to 6 s each on 4 vCPUs (AMD EPYC), summing to 15 s.", "PBE0 relaxation in a fixed cell for the elastic constants, 2 runs (2 atoms, 5×5×5 k-mesh, 1 step): 6 to 8 s each on 16 vCPUs (AMD EPYC).", "r²SCAN single point for the elastic constants, 4 runs (2 atoms): from 2 s (5×5×5 k-mesh) to 3 s (432 k-points) on 4 vCPUs (AMD EPYC), summing to 10 s.", "Together these used 5.4 vCPU-minutes."]}}